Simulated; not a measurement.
{"formula": "SrB2C2", "space_group": "I4/mcm", "property": "spin–orbit splittings at the band edges", "method": {"name": "r²SCAN with spin–orbit coupling", "program": "dft", "known_error": "In our tests on 11 semiconductors with no atom heavier than tellurium, r²SCAN's split-off energies were typically 5% under the measured ones (in Carrier and Wei, arXiv:cond-mat/0403409), while its gaps are usually too narrow, and its spin splittings have had only one test against measurement (Sakano et al., arXiv:1205.3005)."}, "notes": ["The bands, and so the gap, were made self-consistent with spin–orbit coupling, with no atom moved.", "The crystal has an inversion, which with time reversal keeps every level twofold, so no band's spins are split.", "Coordinates of k are in the reciprocal axes of the conventional cell."], "values": {"r²SCAN_gap_without_the_coupling_eV": 0.56, "r²SCAN_gap_with_the_coupling_eV": 0.55, "valence_top_at": "near k = (0.26, 0.26, 0)", "conduction_bottom_at": "near k = (0, 0, 0.92)", "valence_spin_splitting_meV": 0, "valence_spin_splitting_coefficient_α_eV_Å": 0, "conduction_spin_splitting_meV": 0, "conduction_spin_splitting_coefficient_α_eV_Å": 0}, "structure": {"cell": {"a": 5.395, "c": 8.146}, "sites": [["Sr", "4a", 0, 0, 0.25], ["B", "8h", 0.1396, 0.6396, 0], ["C", "8h", 0.3416, 0.8416, 0]], "relaxed_in": "r²SCAN", "starting_structure": "a calculated one, made by putting other elements into a structure from the Materials Project or the Crystallography Open Database and relaxing it with the learned potential PET-OMat"}, "ground_state": {"method": "r²SCAN", "program": "dft", "energy_above_hull_meV_per_atom": 0, "magnetic_order": "none"}, "notes_on_the_results": {"notes": ["Without the coupling, neither edge is a threefold level that lies clear of the other bands, so no split-off energy is given.", "The remaining notes are on the crystal's structure and ground state.", "At its size, the gap in r²SCAN is typically 20 to 40% too narrow, by our tests, and can be under half the real one."]}, "run_times": {"this_property": ["r²SCAN+SOC single point with band energies (10 atoms, 5×5×5 k-mesh, with a search for the band edges over many further k-points): 8 s on 16 vCPUs (AMD EPYC)."]}}